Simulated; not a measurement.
{"formula": "CsV3O8", "space_group": "P2_1/m", "property": "spin–orbit splittings at the band edges", "method": {"name": "r²SCAN with spin–orbit coupling", "program": "dft", "known_error": "In our tests on 11 semiconductors with no atom heavier than tellurium, r²SCAN's split-off energies were typically 5% under the measured ones (in Carrier and Wei, arXiv:cond-mat/0403409), while its gaps are usually too narrow, and its spin splittings have had only one test against measurement (Sakano et al., arXiv:1205.3005)."}, "notes": ["The bands, and so the gap, were made self-consistent with spin–orbit coupling, with no atom moved.", "The crystal has an inversion, which with time reversal keeps every level twofold, so no band's spins are split.", "Coordinates of k are in the reciprocal axes of the conventional cell.", "The remaining notes are on the crystal's structure and ground state.", "In our tests on thirteen oxides of pentavalent V, the gap in r²SCAN was from 13% narrower than the measured one to 30% wider, and more often wider."], "caution": "The crystal's structure or ground state is in some doubt; see the notes after the results.", "values": {"r²SCAN_gap_without_the_coupling_eV": 2.3, "r²SCAN_gap_with_the_coupling_eV": 2.3, "valence_top_at": "Γ", "conduction_bottom_at": "zone-boundary point k = (0.5, 0, 0)", "valence_spin_splitting_meV": 0, "valence_spin_splitting_coefficient_α_eV_Å": 0, "conduction_spin_splitting_meV": 0, "conduction_spin_splitting_coefficient_α_eV_Å": 0}, "structure": {"cell": {"a": 5.033, "b": 8.519, "c": 8.298, "beta": 96.35}, "sites": [["Cs", "2e", 0.0645, 0.25, 0.4463], ["V", "2e", 0.0816, 0.25, 0.9371], ["V", "4f", 0.4331, 0.5566, 0.1719], ["O", "2e", 0.4288, 0.25, 0.7631], ["O", "2e", 0.8938, 0.25, 0.0784], ["O", "4f", 0.1079, 0.6024, 0.2084], ["O", "4f", 0.3223, 0.0892, 0.9967], ["O", "4f", 0.4454, 0.5562, 0.685]], "relaxed_in": "r²SCAN", "starting_structure": "a calculated one from the Materials Project"}, "ground_state": {"method": "r²SCAN", "program": "dft", "energy_above_hull_meV_per_atom": 0, "magnetic_order": "none"}, "notes_on_the_results": {"notes": ["Without the coupling, neither edge is a threefold level that lies clear of the other bands, so no split-off energy is given.", "The remaining notes are on the crystal's structure and ground state.", "Learned potentials relaxed some other structures of this formula and put them higher, and DFT didn't calculate them, so one may still be lower."]}, "run_times": {"this_property": ["r²SCAN+SOC single point with band energies (24 atoms, 36 k-points, with a search for the band edges over many further k-points): 26 s on 16 vCPUs (AMD EPYC)."]}}